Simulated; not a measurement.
{"formula": "Fe3BO6", "space_group": "Pnma", "property": "electronic permittivity and Born charges", "method": {"name": "HSE06 perturbation theory, with the ions held, on the structure from r²SCAN+U (U = 2.5 eV on Fe), in its magnetic order", "program": "dft", "known_error": "In our tests of HSE06 on 15 magnetic insulators, beside four in which it gave no value or didn't finish, the electronic permittivity was typically 6% from the measured one, and no crystal's mean error was much over 10%, except in two compounds of Eu, whose values were 20 and 51% too high."}, "notes": ["The indices and the reflectance, at normal incidence, hold well below the gap and above the vibrations, and the polarisability is by Clausius and Mossotti's relation. A single permittivity is a mean over directions, and the single index and the reflectance follow from the mean electronic permittivity. The principal indices are listed lowest first, and the birefringence is their spread.", "Tensors have x along a and y in the plane of a and b, and a Born tensor is that of the atom at its site's listed position, with a row for each direction of the field. An element's sites are numbered in the structure's order.", "The structure's stability wasn't tested in HSE06.", "The remaining notes are on the crystal's structure and ground state.", "In our tests on oxides, the gap in r²SCAN with a U missed measured ones by 0.5 eV on average, and was about as often too wide as too narrow.", "r²SCAN+U can choose the wrong magnetic order, or give one to a crystal that really has none."], "values": {"electronic_permittivity": 5.0, "refractive_index": 2.24, "principal_refractive_indices": [2.191, 2.226, 2.291], "birefringence": 0.1, "reflectance_below_the_gap": 0.146, "electronic_polarisability_Å3_per_formula_unit": 13.1, "electronic_permittivity_tensor": [[4.96, 0, 0], [0, 5.25, 0], [0, 0, 4.8]], "born_charges_e": [{"site": "Fe1", "mean": 3.89, "tensor": [[3.71, 0, -0.17], [0, 4.13, 0], [-0.26, 0, 3.83]]}, {"site": "Fe2", "mean": 3.69, "tensor": [[3.96, 0.29, -0.02], [0.19, 3.91, 0.01], [0.21, -0.43, 3.19]]}, {"site": "B", "mean": 2.49, "tensor": [[2.3, 0, -0.1], [0, 2.28, 0], [-0.24, 0, 2.9]]}, {"site": "O1", "mean": -2.27, "tensor": [[-1.97, 0, 0.09], [0, -1.97, 0], [0.31, 0, -2.87]]}, {"site": "O2", "mean": -2.25, "tensor": [[-2.51, 0, 0.15], [0, -2.07, 0], [0.6, 0, -2.17]]}, {"site": "O3", "mean": -2.28, "tensor": [[-2.34, 0.08, 0.26], [-0.06, -2.56, 1.22], [0.28, 0.83, -1.94]]}, {"site": "O4", "mean": -2.33, "tensor": [[-2.38, -0.38, -0.27], [-0.28, -2.53, -0.14], [-0.02, -0.24, -2.09]]}]}, "structure": {"cell": {"a": 10.06, "b": 8.549, "c": 4.474}, "sites": [["Fe", "4c", 0.0874, 0.25, 0.0256], ["Fe", "8d", 0.1288, 0.5646, 0.5195], ["B", "4c", 0.2827, 0.25, 0.5894], ["O", "4c", 0.2814, 0.25, 0.2684], ["O", "4c", 0.4189, 0.25, 0.7249], ["O", "8d", 0.0348, 0.0824, 0.2656], ["O", "8d", 0.2148, 0.1119, 0.7342]], "relaxed_in": "r²SCAN+U (U = 2.5 eV on Fe)", "starting_structure": "a measured one from the Crystallography Open Database"}, "ground_state": {"method": "r²SCAN+U", "program": "dft", "energy_above_hull_meV_per_atom": 3, "magnetic_order": "antiferromagnetic"}, "run_times": {"this_property": ["HSE06 single point (40 atoms, 12 k-points, spin-polarised): 54 s on 16 vCPUs (AMD EPYC).", "HSE06 DFPT permittivity and Born charges with their ground state (40 atoms, 12 k-points, spin-polarised): 23 min on 32 vCPUs (AMD EPYC).", "Together these used 13 vCPU-hours."]}}